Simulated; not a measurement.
{"subject": "Diffusion of one Co adatom on Pt(111) under 3% of biaxial tension", "series": ["Adatoms on Pt(111) under 3% of biaxial tension, in which the adatom changes", "Co adatoms on Pt(111), under strain, in which the biaxial strain changes"], "substrate": "The cell has Pt₆₄ and one adatom, in 11.42 × 11.42 Å at 60°, and is 22.3 Å high. It was cut from the fcc crystal (a = 3.918 Å in PBEsol), with close-packed rows along x, and its lowest 32 atoms are held. The clean slab was relaxed in each semilocal method, also from one random shake, which found nothing lower by over 0.02 eV. No other reconstruction was tried, whatever the real face does.", "method": {"PBEsol": "Plane-wave PAW in the DFT code, with a cutoff of 420 eV (the middle of a smooth one), 3 × 3 k-points centred on Γ, Gaussian smearing of 0.15 eV extrapolated to zero, and a dipole correction. Spin is collinear, with a free moment. Each site and saddle is converged to 0.03 eV/Å on DFT's own forces, and each saddle's DFT curvature along its path is negative or nearly zero, unless a doubt says otherwise. Forces had an SCF tolerance of 1e-6 eV an atom, which is looser than the default. Each energy had the default, and the program's search for lower electronic states. In a magnetic slab that search keeps the order of the slab's moments.", "r²SCAN+rVV10": "Converged in the same way at its own lattice constant (+0.2%), with a cutoff of 570 eV. Its points began at PBEsol's, and it had no search of its own for other sites or paths.", "RPBE": "Converged in the same way at its own lattice constant (+1.9%), with a cutoff of 420 eV. Its points began at PBEsol's, and it had no search of its own for other sites or paths.", "search": "The learned potential PET-OMat-S v1.0.0, corrected to this case's 15 PBEsol points, proposed the structures. From 6 unlike places it found 2 sites and traced 2 paths between sites, and 4 exchanges with one surface atom, of which DFT followed the lowest if it came within about 0.6 eV of the hops. Every energy here is DFT's, but which sites a saddle joins, and the stability of each point in other directions, rest on that corrected potential. An exchange that DFT didn't follow can still end far below the adatom's lowest site.", "left_out": "The energies have no zero-point or thermal part, and no spin–orbit coupling. The cell is neutral, and the surface has no defects but those named."}, "known_errors": ["No measurement on a strained, capped, alloyed or partly covered metal was compared. Against 87 measured barriers on flat faces, mostly of metals, r²SCAN+rVV10's median error is 26% (0.08 eV), more often too high than too low, which misses our mark of 20%. Between cases that share an adatom or a substrate and differ by over 0.1 eV, it has the right order in 169 of 186 pairs, with a mean error of 47% of the mean difference. The measurements have errors too, and those of different laboratories sometimes differ severalfold. On the 67 that all three have, the median errors are 25% in r²SCAN+rVV10, 26% in PBEsol and 19% in RPBE.", "Against 26 measured adsorption energies of metal atoms, nearly all on metals, r²SCAN+rVV10's median error is 26% (0.53 eV; always guessing the measured median gives 15%), and it binds too strongly in 21. That misses our mark of 10%.", "A harder search from other starts, begun on another potential, was made for 24 random cases of this sort. It changed none of 31 barriers by over 0.03 eV, and 2 more had a value in only one of the searches. Rearranged structures are only met by chance, and it met one over 0.1 eV below the usual search's lowest in 1 of those cases. In one its lowest site was 1.6 eV (20%) higher.", "In 15 random cases on flat metals, two more layers with a finer k-mesh and more vacuum changed barriers by a mean of 0.01 eV (2% of their mean size) and at most 0.03 eV, and adsorption energies by a mean of 0.04 eV (1% or less of their mean size) and at most 0.14 eV. In 1 case the larger cell gave no barrier. In one more the two cells' lowest sites were unlike structures, 2.8 eV apart.", "In 11 random cases on flat metals, a wider cell changed barriers by a mean of 0.01 eV (3% of their mean size) and at most 0.07 eV, and adsorption energies by a mean of 0.04 eV (1% of their mean size) and at most 0.11 eV. In one more the two cells' lowest sites were unlike structures, 1.1 eV apart."], "meanings": "An adsorption energy is from the clean slab and the free atom, and is negative where the atom binds. A barrier for hopping is the highest saddle on the lowest route that was found from the adatom's lowest site to a copy of it, less that site's energy. A structure counts as rearranged, and not as a site, if an atom of the slab has left its place, or if the adatom lies over 2 Å below where it would touch the slab from above (by covalent radii).", "doubts": ["Some of these results are doubtful; see the notes after them."], "energies_eV": {"barrier for hopping, in the easiest direction": {"PBEsol": 0.349, "r²SCAN+rVV10": 0.226, "RPBE": 0.269}, "adsorption energy": {"PBEsol": -4.826, "r²SCAN+rVV10": -4.318, "RPBE": -3.669}}, "agreement_between_methods": ["The barrier for hopping spans 0.123 eV among these 3 methods, or 44% of their mean size.", "The adsorption energy spans 1.157 eV among these 3 methods, or 27% of their mean size.", "They agree on the sign of each energy that more than one of them gives."], "rates_per_second": {"about": "At 25, 100, 250 and 400 °C, for crossing one copy of that saddle from the site that its barrier counts from, by transition-state theory with no tunnelling or recrossing. Every method takes PBEsol's prefactors, which treat the adatom alone, on a held slab, as a quantum harmonic oscillator. The prefactors haven't been checked against measurements, and an error of 0.1 eV in a barrier changes a rate 49-fold at 25 °C and 5.6-fold at 400 °C.", "hopping, in the easiest direction": {"prefactor": "4.9e12, 4.9e12, 4.8e12, 4.8e12 (from vibrations of 5.7, 5.7 and 6.1 THz at the site, and 6.4 and 6.5 THz across the saddle)", "PBEsol": "6.2e6, 9.4e7, 2.1e9, 1.2e10", "r²SCAN+rVV10": "7.4e8, 4.3e9, 3.2e10, 9.8e10", "RPBE": "1.4e8, 1.1e9, 1.2e10, 4.7e10", "fastest_over_slowest": "1.2e2, 46, 15, 8.3"}}, "routes_in_PBEsol": {"barrier for hopping, in the easiest direction": "Routes of this height span the whole plane. On the corrected potential one of them has 2 moves, of 1.6 and 1.7 Å, and advances by (1.4, 2.5) Å."}, "sites_and_saddles_in_PBEsol": {"lowest site": {"place": "an fcc hollow (above no atom of the second layer)", "nearest_neighbours_A": "3 Pt at 2.32", "height_over_the_clean_slab's_outermost_atom_A": 1.42, "most_displaced_atom_of_the_slab": "Pt, by 0.25 Å", "adatom's_Bader_charge_e": 0.48, "adatom's_Hirshfeld_moment_muB": 2.1, "cell's_moment_muB": 3.29, "change_in_the_work_function_eV": -0.4, "atoms_around_the_adatom_A": "Co 0.00 0.00 0.00; Pt 1.63 -0.94 -1.35; Pt 0.00 1.89 -1.35; Pt -1.63 -0.94 -1.35; Pt 2.87 1.66 -1.40; Pt 0.00 -3.31 -1.40; Pt -2.87 1.66 -1.40; Pt 1.40 0.81 -3.53; Pt -1.40 0.81 -3.53; Pt 0.00 -1.62 -3.53"}, "saddle of the hop": {"energy_over_the_lowest_site_eV": 0.349, "place": "a bridge", "nearest_neighbours_A": "2 Pt at 2.30, 1 Pt at 2.75", "height_over_the_clean_slab's_outermost_atom_A": 1.56, "most_displaced_atom_of_the_slab": "Pt, by 0.28 Å", "adatom's_Bader_charge_e": 0.5, "adatom's_Hirshfeld_moment_muB": 2.24, "cell's_moment_muB": 3.24, "change_in_the_work_function_eV": -0.48, "adatom's_rough_share_of_the_motion_along_the_path": 0.87, "atoms_around_the_adatom_A": "Co 0.00 0.00 0.00; Pt -0.81 1.50 -1.54; Pt 0.90 -1.45 -1.54; Pt -2.01 -1.16 -1.47; Pt 2.12 1.22 -1.48; Pt 0.74 0.42 -3.66; Pt -3.57 1.28 -1.55; Pt -0.67 -3.73 -1.55; Pt 3.67 -1.22 -1.56; Pt 0.78 3.78 -1.56"}, "other site 1": {"energy_over_the_lowest_site_eV": 0.043, "place": "an hcp hollow (above an atom of the second layer)", "nearest_neighbours_A": "3 Pt at 2.33", "height_over_the_clean_slab's_outermost_atom_A": 1.4, "most_displaced_atom_of_the_slab": "Pt, by 0.26 Å", "adatom's_Bader_charge_e": 0.5, "adatom's_Hirshfeld_moment_muB": 2.22, "cell's_moment_muB": 3.93, "change_in_the_work_function_eV": -0.39, "atoms_around_the_adatom_A": "Co 0.00 0.00 0.00; Pt -1.65 0.95 -1.35; Pt 1.65 0.95 -1.35; Pt 0.00 -1.90 -1.35; Pt 0.00 0.00 -3.43; Pt 0.00 3.30 -1.39; Pt -2.86 -1.65 -1.39; Pt 2.86 -1.65 -1.39"}}, "clean_surface": {"work_function_eV": {"PBEsol": 5.74, "r²SCAN+rVV10": 5.69, "RPBE": 5.46}, "top_layer's_d_band_centre_from_the_Fermi_level_eV": {"PBEsol": {"Pt": -2.2}}, "largest_Hirshfeld_moment_of_an_atom_muB": {"PBEsol": 0.0, "r²SCAN+rVV10": 0.39, "RPBE": 0.0}}, "free_atom": {"moment_muB": {"PBEsol": 3.0, "r²SCAN+rVV10": 3.0, "RPBE": 3.0}}, "notes_on_the_results": {"doubts": ["For the clean slab, the program warned in RPBE that it couldn't rule out a lower magnetic state.", "The clean slab is magnetic in r²SCAN+rVV10 (up to 0.39 μB on an atom), but not in PBEsol and RPBE. That magnetism may be an error of the functional, which its values then carry."]}, "run_times": ["r²SCAN+rVV10 relaxation of a bulk metal in the DFT code (1 atoms): 10 s on 8 vCPUs (AMD EPYC).", "r²SCAN+rVV10 relaxation of a clean slab (64 atoms): 1,389 s on 16 vCPUs (AMD EPYC).", "PBEsol relaxation of a bulk metal in the DFT code (1 atoms): 7 s on 8 vCPUs (AMD EPYC).", "PBEsol relaxation of a clean slab, 2 runs (64 atoms): 61 to 450 s each on 16 vCPUs (AMD EPYC 9755).", "search for sites and paths on the learned potential PET-OMat-S v1.0.0 (65 atoms): 173 s on 8 vCPUs (AMD EPYC).", "PBEsol single points that steer the search in the DFT code, 5 runs (65 atoms): 13 to 19 s each on one H100.", "search for sites and paths on the learned potential PET-OMat-S v1.0.0, corrected to the DFT points so far, 2 runs (65 atoms): 192 to 257 s each on 8 vCPUs (AMD EPYC).", "PBEsol points that settle a minimum, and its search for lower states, in the DFT code, 2 runs (65 atoms): 30 to 36 s each on one H100.", "PBEsol points that settle a saddle, and its search for lower states, in the DFT code (65 atoms): 34 s on one H100.", "PBEsol single point of a clean slab, with the search for lower states, in the DFT code (64 atoms): 286 s on 16 vCPUs (AMD EPYC).", "PBEsol states of a free atom in the DFT code (1 atoms): 26 s on 8 vCPUs (AMD EPYC).", "PBEsol single points for the adatom's vibrations in the DFT code, 2 runs (65 atoms): 34 to 36 s each on one H100.", "r²SCAN+rVV10 single point of a clean slab, with the search for lower states, in the DFT code (64 atoms): 1,028 s on 16 vCPUs (AMD EPYC 9755).", "r²SCAN+rVV10 states of a free atom in the DFT code (1 atoms): 275 s on 8 vCPUs (AMD EPYC).", "r²SCAN+rVV10 points that settle a minimum, and its search for lower states, in the DFT code, 2 runs (65 atoms): 67 to 124 s each on one H100.", "r²SCAN+rVV10 points that settle a saddle, and its search for lower states, in the DFT code (65 atoms): 82 s on one H100.", "RPBE relaxation of a bulk metal in the DFT code (1 atoms): 8 s on 8 vCPUs (AMD EPYC).", "RPBE relaxation of a clean slab, 2 runs (64 atoms): 93 to 1,305 s each on 16 vCPUs (AMD EPYC 9755, Intel Xeon).", "RPBE single point of a clean slab, with the search for lower states, in the DFT code (64 atoms): 1,497 s on 16 vCPUs (Intel Xeon 6975P-C).", "RPBE states of a free atom in the DFT code (1 atoms): 30 s on 8 vCPUs (AMD EPYC).", "RPBE points that settle a minimum, and its search for lower states, in the DFT code, 2 runs (65 atoms): 28 to 29 s each on one H100.", "RPBE points that settle a saddle, and its search for lower states, in the DFT code (65 atoms): 57 s on one H100."]}